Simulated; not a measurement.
{"formula": "Ag14SnGe", "space_group": "Amm2", "property": "Bader charges", "method": {"name": "r²SCAN, with Bader's analysis of the density", "program": "our DFT code", "known_error": "In our tests on over 100 crystals, our DFT code's and VASP's mean charges of an element differed by 0.01 e in the median, and by about 0.3 e at most, in perchlorates, where our DFT code's match a calculation with all the electrons."}, "notes": ["A Bader charge is not an oxidation state: in a salt it's usually smaller, and in an alloy it also counts how the atoms share the space.", "Our own script averages the atoms' charges, and gives any maximum of the density on a bond between two like atoms of a non-metal or metalloid to those atoms.", "Electrons between the atoms, as in an electride, count as an atom's unless the density has a maximum there.", "The values leave out spin–orbit coupling.", "The remaining notes are on the crystal's structure and ground state.", "r²SCAN puts grey tin, the reference for Sn, about 0.1 eV per atom too far below white tin, the metal (against the real difference in Mehl et al., arXiv:2010.07168). So a metal's formation energy can be about 0.1 eV too high for each Sn atom, as our fit to measured intermetallics also finds, with a wide scatter. That changes its energy above the hull only where elemental Sn is a competing phase."], "structure": {"cell": {"a": 9.523, "b": 5.884, "c": 10.137}, "sites": [["Ag", "2a", 0, 0, 0], ["Ag", "2a", 0, 0, 0.5004], ["Ag", "4c", 0.2456, 0, 0.1662], ["Ag", "4c", 0.2495, 0, 0.6674], ["Ag", "4d", 0, 0.2491, 0.7494], ["Ag", "4e", 0.5, 0.2485, 0.0798], ["Ag", "8f", 0.2454, 0.2481, 0.9181], ["Sn", "2b", 0.5, 0, 0.3309], ["Ge", "2b", 0.5, 0, 0.8289]], "relaxed_in": "r²SCAN", "starting_structure": "a calculated one from the Alexandria database"}, "values": {"mean_charges_e": {"Ag": -0.02, "Sn": 0.32, "Ge": -0.08}, "mean_basin_volumes_Å3": {"Ag": 17.6, "Sn": 19.7, "Ge": 18.4}}, "ground_state": {"method": "r²SCAN", "program": "our DFT code", "energy_above_hull_meV_per_atom": 51, "magnetic_order": "none"}, "run_times": {"this_property": ["Our DFT code, r²SCAN single point with Bader charges (16 atoms, 864 k-points): 1.9 min on 16 vCPUs (Intel Xeon)."]}}